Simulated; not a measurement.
{"formula": "Ag2MgSnS4", "space_group": "P-42m", "property": "effective masses", "method": {"name": "r²SCAN without spin–orbit coupling or phonons, as the bare bands' conductivity masses, averaged over each edge's carriers at 300 K", "program": "The DFT code and BoltzTraP2 26.3.1"}, "notes": ["A carrier's mass is the harmonic mean over directions.", "The distance to the next band is the least at one k-point, among the states within 0.1 eV of the edge.", "Spin–orbit coupling splits a degenerate valence top, and can make the holes' density-of-states mass lighter.", "The remaining notes are on the crystal's structure and ground state.", "r²SCAN puts Cu's and Ag's filled d levels too high, so such a compound's gap is typically 0.6 to 1.1 eV too narrow, and can close."], "caution": "Some of these results are doubtful; see the notes after them.", "values": {"electron_mass_mₑ": 0.23, "electron_masses_by_direction_mₑ": {"in the ab plane": 0.21, "along c": 0.28}, "electron_density_of_states_mass_mₑ": 0.22, "effective_density_of_conduction_states_at_300_K_per_cm3": 2.6e+18, "conduction_bottom_at": "Γ", "distance_to_the_next_conduction_band_eV": 1.92, "hole_mass_mₑ": 1.2, "hole_masses_by_direction_mₑ": {"in the ab plane": 1.2, "along c": 1.2}, "hole_density_of_states_mass_mₑ": 2.3, "effective_density_of_valence_states_at_300_K_per_cm3": 8.7e+19, "valence_top_at": "Γ", "distance_to_the_next_valence_band_eV": 0.0}, "structure": {"cell": {"a": 5.65, "c": 5.98}, "sites": [["Ag", "2e", 0.5, 0, 0], ["Mg", "1b", 0.5, 0.5, 0.5], ["Sn", "1c", 0, 0, 0.5], ["S", "4n", 0.2471, 0.2471, 0.2653]], "relaxed_in": "r²SCAN", "starting_structure": "a calculated one, made by putting other elements into a structure from the Materials Project or the Crystallography Open Database and relaxing it with the learned potential PET-OMat"}, "ground_state": {"method": "r²SCAN", "program": "dft", "energy_above_hull_meV_per_atom": 22, "magnetic_order": "none"}, "notes_on_the_results": {"notes": ["Two bands meet at the valence top.", "The gap of these bands, 0.94 eV, is well under HSE06's with spin–orbit coupling, 1.58, so a light band's mass is probably too light.", "The remaining notes are on the crystal's structure and ground state.", "Another structure of this formula, one from Alexandria in space group I-4, lies 17 meV per atom below the crystal."], "on_the_method": {"known_error": "These bands' gap is far from HSE06's, which our tests don't cover, and a light band's mass can then be off by a factor of two or more."}}, "run_times": {"this_property": ["r²SCAN single point with band energies, 2 runs (8 atoms, 128 k-points): 14 s (bands at 42 k-points) and 16 s (bands at 58 k-points) on 4 vCPUs (AMD EPYC).", "r²SCAN single point with band energies, 4 runs (8 atoms, 128 k-points): from 12 s (bands at 206 k-points) to 14 s (bands at 320 k-points) on 16 vCPUs (AMD EPYC), summing to 51 s.", "BoltzTraP2, band interpolation and Boltzmann transport (8 atoms, 3 bands, 530 irreducible k-points): 14 s on 4 vCPUs (AMD EPYC).", "Together these used 17 vCPU-minutes."]}}